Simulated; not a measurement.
{"formula": "La4Sb2AsSe", "space_group": "P2/m", "property": "orbital make-up of the electronic states", "method": {"name": "r²SCAN+rVV10, with Löwdin's projections of the states", "program": "our DFT code", "known_error": "In our tests on 61 crystals, our DFT code and VASP agreed within 0.05 eV on a centre and 1 point on a share nine times in ten, but another choice of orbitals often changes a share by 10 to 60% of itself, and typically moves a centre by 0.1 eV, or by 0.3 for an early metal's d and 0.7 for a metal's p."}, "notes": ["Our DFT code projects the states on free atoms' orbitals, made orthogonal by Löwdin's method, and our own script averages over energy, so counts and shares are approximate.", "A shell's centre is the mean energy of the middle 80% of its filled states, over all its element's atoms, and its marks are the means around their 10% and 90% points. Its count includes its share of the bonds, so a formally empty shell has one too.", "Energies are from the Fermi level, and states are counted down to −12 eV, or −17 for La 5d, Sb 5s, Sb 5p, As 4s, As 4p and Se 4p. A shell may have gaps between its marks, so its centre is a mean and needn't be a level. Weight in a distant band can pull a mark far out, and the centre too.", "Densities of states are of both spins, and are converged to about 5%, except beside narrow peaks and in dips. Those at the Fermi level are averaged over about 0.1 eV, so beside a steep edge they take in its tail.", "The rest of the states lies in shells that aren't named, such as most elements' outer s, or in no orbital, as between the atoms. Most metals' empty p shells aren't projected on, so their neighbours' counts and shares take in part of that weight.", "The d shell of La is wide enough to take in part of the neighbours' states, so its weight in the filled states and at the Fermi level can be too high.", "The f shell of La is empty in the free atom, so its count is mixed in from other states, and its weight in the filled states and at the Fermi level depends much on the projection.", "These states are calculated without spin–orbit coupling, which would split Sb 5p and Se 4p."], "structure": {"cell": {"a": 7.748, "b": 4.478, "c": 7.75, "beta": 109.38}, "sites": [["La", "2m", 0.2422, 0, 0.7372], ["La", "2n", 0.2491, 0.5, 0.26], ["Sb", "1a", 0, 0, 0], ["Sb", "1e", 0.5, 0.5, 0], ["As", "1f", 0, 0.5, 0.5], ["Se", "1g", 0.5, 0, 0.5]], "relaxed_in": "r²SCAN+rVV10", "starting_structure": "a calculated one from the Alexandria database"}, "values": {"filled_shells": {"La 5d": {"electrons_per_atom": 2.0, "centre_eV": null, "lower_mark_eV": null, "upper_mark_eV": -0.9}, "La 4f": {"electrons_per_atom": 0.2, "centre_eV": -1.98, "lower_mark_eV": -4.6, "upper_mark_eV": -0.6}, "Sb 5s": {"electrons_per_atom": 1.5, "centre_eV": -9.01, "lower_mark_eV": -9.2, "upper_mark_eV": -8.7}, "Sb 5p": {"electrons_per_atom": 3.7, "centre_eV": -2.17, "lower_mark_eV": -3.2, "upper_mark_eV": -1.5}, "As 4s": {"electrons_per_atom": 1.5, "centre_eV": -10.46, "lower_mark_eV": -10.5, "upper_mark_eV": -10.1}, "As 4p": {"electrons_per_atom": 3.8, "centre_eV": -2.49, "lower_mark_eV": -3.2, "upper_mark_eV": -1.6}, "Se 4p": {"electrons_per_atom": 4.6, "centre_eV": -4.14, "lower_mark_eV": -4.5, "upper_mark_eV": -3.1}}, "states_at_the_fermi_level_per_eV_per_atom": 0.28, "mean_states_per_eV_per_atom_in_ranges_from_the_fermi_level": {"−1.5 to 0 eV": 0.21, "−0.3 to 0 eV": 0.24, "0 to 0.3 eV": 0.4, "0 to 1.5 eV": 0.77}, "shares_at_the_fermi_level_percent": {"La 5d": 73, "La 4f": 11, "Sb 5p": 7, "As 4p": 3, "Se 4p": 2, "the rest": 4}, "states_at_the_fermi_level_per_eV_per_atom_of_its_element": {"La 5d": 0.42, "La 4f": 0.064, "Sb 5s": 0.001, "Sb 5p": 0.078, "As 4s": 0.002, "As 4p": 0.064, "Se 4p": 0.039}}, "ground_state": {"method": "r²SCAN+rVV10", "program": "our DFT code", "energy_above_hull_meV_per_atom": 17, "magnetic_order": "none"}, "notes_on_the_results": {"notes": ["Part of La 5d lies far down, among the s bands, which pull its lower mark down to −7.8 eV, and can pull its centre too, which comes out at −2.82 eV, so neither is given as a value.", "Within 1.5 eV of the Fermi level the density of states, per eV and atom and averaged over about 0.1 eV, is highest (1.77) at the upper end of that range. Within 1.5 eV of the Fermi level it is lowest (0.034) at −0.85 eV."]}, "run_times": {"this_property": ["Our DFT code, r²SCAN+rVV10 single point with density of states (8 atoms, 200 k-points, 1,215-point k-mesh for the density of states): 45 s on 16 vCPUs (AMD EPYC)."]}}